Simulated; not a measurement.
{"formula": "CrRh", "space_group": "Pmma", "property": "magnetic moments under pressure", "method": {"name": "r²SCAN, from cells of slightly less and more volume with the shape and atoms relaxed, at 0 K", "program": "dft", "known_error": "In our tests of r²SCAN on three strongly magnetic metals, the net moment's fall with pressure was within 12% of the measured one in two of them, but three times too small in YFe₂, and in 29 crystals whose d ln m/d ln V was 1 or more, another meta-GGA found no magnetic order in half, and typically differed by a factor of two in the rest."}, "notes": ["r²SCAN can give V, Cr or Mn moments that are too large, or that the real metal lacks, and may then make it far too soft. In one test, on ten metals in which a third or more of the atoms were of those elements and had at least 1 μB, three bulk moduli were 24 to 43% below the measured ones, and the rest within 18%.", "The remaining notes are on the crystal's structure and ground state.", "r²SCAN can give a metal moments that are too large, or that the real one lacks, and can choose the wrong order.", "r²SCAN's large moments on Cr made several metals' volumes over 5% too large in our tests."], "caution": "The crystal's structure or ground state is in some doubt; see the notes after the results.", "structure": {"cell": {"a": 4.297, "b": 2.736, "c": 4.591}, "sites": [["Cr", "2e", 0.25, 0, 0.1794], ["Rh", "2f", 0.25, 0.5, 0.6856]], "relaxed_in": "r²SCAN", "starting_structure": "a calculated one from the Alexandria database"}, "values": {"log_moment_slope_with_log_volume": 1.47, "hydrostatic_bulk_modulus_GPa": 177}, "ground_state": {"method": "r²SCAN", "program": "dft", "energy_above_hull_meV_per_atom": 0, "magnetic_order": "antiferromagnetic"}, "notes_on_the_results": {"notes": ["With 2% less and more volume (steps of 0.02 in ln V), and the shape and atoms relaxed, in the same magnetic order, the pressure changes by +3.68 and −3.39 GPa, which is a bulk modulus of 177 GPa. Each 1% of volume changes a by 0.35%, b by 0.37% and c by 0.28%.", "The integral of the spin density's size, which is 1.61 μB per atom, changes by −3.07% when squeezed and by +2.80% when stretched, so d ln m/d ln V is 1.47.", "The remaining notes are on the crystal's structure and ground state.", "In its magnetic order, a distortion strains the crystal by up to 0.7% and shifts atoms by up to 0.04 Å, which is averaged out in the structure that is given."]}, "run_times": {"this_property": ["r²SCAN relaxation in a fixed cell, 7 runs (8 atoms, 810 k-points, spin-polarised): from 20 s (1 step) to 49 s (4 steps) on 16 vCPUs (AMD EPYC), summing to 4.2 min."]}}